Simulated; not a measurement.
{"series": "On ZnF₂(110), a reagent hands one acac to one Zn atom, and leaves with one of the surface's halogen atoms", "what_changes": "the reagent", "about": "These values are gathered from the members' own records, and the series may have further members that aren't given here. A pair of members is compared in the methods that have both. The methods disagree on it if two put it in opposite orders, each by more than any stated margin, and it's otherwise too close to tell if one is within that margin. Signs are counted likewise. A percentage is null where the mean size is within the margin. Agreement between methods doesn't show that they're right.", "quantities": [{"quantity": "the reaction energy, in eV", "methods_and_checks": ["A model of a step in thermal atomic layer etching. Materials and reagents are varied systematically, so this pair needn't be a known or workable etch. A star marks what is bound to the surface. Each gas is the one written molecule, though some would condense or form dimers, as those of Al and Ga do strongly. Plane-wave PAW DFT on slabs in the DFT code, with no zero-point terms. A learned potential proposed the structures, r²SCAN+rVV10 converged them, and any other method is a single point on those. This sort missed our check against the temperatures at which chlorosilanes begin to exchange Cl for F on fluoride powders, which tests only an order. Over 14 cases, the path's highest point over the free reagent in r²SCAN+rVV10 put 16 of 22 like pairs (73%) in the measured order, where the mark was 75% and chance gives 50%. No other reagent or sort of surface was tested. Si(CH₃)₄, which doesn't react, lay above SiCl₄ on 5 of the 5 fluorides that have both values, where the mark was 5 of 6. No single step's measured barrier was found. RPBE has no dispersion term, so can put a state that dispersion binds, as it does a large adsorbed molecule, far too high. The methods' agreement is therefore also counted without it. A search with twice the effort and another seed led DFT to a highest saddle or a product over 0.1 eV lower in 8 of 28 repeated cases (by up to 1.19 eV), and to another sort of outcome in 3. On bare oxides alone, it found a lower one in 4 of 7. "], "members": [{"member": "Hacac", "note": "F* + Hacac → acac* + HF. acac is acetylacetonate. The surface after is in the lowest form that was found with the ligand on that atom, and not the path's own. Its own record lists a doubt.", "r²SCAN+rVV10": -0.44, "rev-vdW-DF2": -0.25, "RPBE": 0.48, "HSE06-D3(BJ)": -0.43, "ωB97M-V": -0.49}, {"member": "Sn(acac)₂", "note": "F* + Sn(acac)₂ → acac* + SnF(acac). acac is acetylacetonate.", "r²SCAN+rVV10": -0.71, "HSE06-D3(BJ)": -0.69, "rev-vdW-DF2": -0.57, "RPBE": -0.12, "ωB97M-V": -0.69}], "agreement": {"margin": 0.03, "all methods but RPBE": {"on_each_member's_sign": {"agree": 2, "disagree": 0}, "on_each_pair's_order": {"agree": 1, "disagree": 0}}, "all methods": {"on_each_member's_sign": {"agree": 1, "disagree": 1}, "on_each_pair's_order": {"agree": 1, "disagree": 0}}, "rev-vdW-DF2 against r²SCAN+rVV10": {"on_each_member's_sign": {"agree": 2, "disagree": 0}, "on_each_pair's_order": {"agree": 1, "disagree": 0}, "mean_difference": 0.165, "mean_absolute_difference_as_percent_of_the_mean_size": 28.7, "mean_absolute_difference_in_changes_between_members_as_percent_of_their_mean_size": 18.5}, "HSE06-D3(BJ) against r²SCAN+rVV10": {"on_each_member's_sign": {"agree": 2, "disagree": 0}, "on_each_pair's_order": {"agree": 1, "disagree": 0}, "mean_difference": 0.015, "mean_absolute_difference_as_percent_of_the_mean_size": 2.6, "mean_absolute_difference_in_changes_between_members_as_percent_of_their_mean_size": 3.7}, "ωB97M-V against r²SCAN+rVV10": {"on_each_member's_sign": {"agree": 2, "disagree": 0}, "on_each_pair's_order": {"agree": 1, "disagree": 0}, "mean_difference": -0.015, "mean_absolute_difference_as_percent_of_the_mean_size": 6.1, "mean_absolute_difference_in_changes_between_members_as_percent_of_their_mean_size": 25.9}, "RPBE against r²SCAN+rVV10": {"on_each_member's_sign": {"agree": 1, "disagree": 1}, "on_each_pair's_order": {"agree": 1, "disagree": 0}, "mean_difference": 0.755, "mean_absolute_difference_as_percent_of_the_mean_size": 131.3, "mean_absolute_difference_in_changes_between_members_as_percent_of_their_mean_size": 122.2}}}]}